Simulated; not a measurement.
{"pair": "Pt–Pt", "atomic_numbers": [78, 78], "series": ["Short-range repulsion between Pt and another atom", "Short-range repulsion between two atoms of one element"], "about": "The energy of two neutral atoms as they're pushed together, over that of the separate atoms in the same method. It sets how an ion scatters and slows in plasma etching, sputtering and implantation. Each value is that of the lowest electronic state found with the nuclei at rest. A real collision can be too fast to stay in that state, and can eject electrons, and in a solid the neighbours change the last few eV.", "method": "All-electron calculations in PySCF, spin-unrestricted, with scalar relativity (spin-free X2C), Gaussian nuclei, density fitting and no spin–orbit coupling. The basis is Dyall's uncontracted all-electron triple-zeta one, to which we added even-tempered diffuse functions, and d and f functions in its gaps. It has no counterpoise correction. Of the functionals, r²SCAN is the main one, and only ωB97M-V has a term for dispersion.", "search": "At each distance r²SCAN searched the spins and the numbers of filled σ, π, δ and φ orbitals, in the like double-zeta basis, with real orbitals and the symmetry C2v. It moved one electron at a time, tried the neighbouring distances' configurations and orbitals, and tried opposite spins on the two atoms. The other methods ranked up to twelve of its configurations within 2 eV of its lowest, in that basis. Its own lowest few and each of theirs were then run in the triple-zeta basis, where each method gives its lowest. They all start from r²SCAN's orbitals, so they can miss a state that it puts higher or lacks, as where Hartree–Fock would part the two spins further, or slide into another of the same symmetry. No solution's stability was tested, so one may be a saddle point, and too high. For each free atom, up to eight within 2 eV were run in every method. A d-block atom was also run from every high-spin filling of its s and d orbitals, and of their hybrids. Under about 100 eV, Hartree–Fock then made a like search of its own for the pair, and gives the lower of its two results. MP2 and CCSD(T) weren't run on that search's states.", "correlated_methods": "CCSD(T) is unrestricted MP2 in the triple-zeta basis, plus the difference between CCSD(T) and MP2 in the double-zeta one, without its highest empty orbitals. For the pair it's the lowest over the configurations that are lowest in r²SCAN, ωB97M-V or MP2. A run with an amplitude over 0.6 has broken down, and isn't counted, for the pair or for an atom. CCSD(T) also needs the same Hartree–Fock determinant in both bases. So under 100 eV it isn't given where a jump in the difference between their MP2 correlation energies suggests otherwise, as at about 0.2% of points. MP2 and CCSD(T) correlate the outer 20 of the 156 electrons, and are given only at distances where a gap still lies between those and the rest. In MP2 tests of four heavy pairs that freeze shallow shells, that raised the repulsion by up to 4% at 20 to 110 eV, and by up to 16% at a few eV.", "formulas": "ZBL, Kr–C and Molière aren't calculations of this pair. They're the general screened Coulomb formulas that simulators of sputtering and implantation use, with the last two on Firsov's screening length, as in SDTrimSP's manual (Mutzke et al., report IPP 2019-02).", "numerical_checks": "A sample of 89 pairs was searched again, about twice as widely. Atoms with open d shells are the hardest to search, and there is one such atom in 39 of those pairs, and two in 14. Of the sample's 1845 distances, the second search was over 0.05 eV lower at 5 (at worst by 0.08 eV, for Mg–La at 2.2 Å, or 4% of its energy of 2.11 eV), and the first at 4 (at worst by 0.12 eV, for Br–Zr at 2 Å, or 7.1% of its energy of -1.67 eV). At 24 test geometries of 12 pairs, a much finer grid, exact integrals on the same density, and dropping fewer nearly dependent functions each moved r²SCAN's repulsion by at most 0.004 eV, and at most 0.7%.", "lab_check": "This sort of pair hasn't been checked against measurements, which we have only for pairs of noble gases. Pairs of noble gases missed our check against 26 curves of 14 pairs, which were fitted to the scattering of fast beams between 1954 and 1974, and mostly come from one review (Leonas, Sov. Phys. Usp. 15, 266 (1973)). At the middles of those curves, from 0.4 to 78 eV, r²SCAN's closest approach is off by a mean 5.4% (the mark was 5%, the signed mean is +3.7% and the worst 13%), CCSD(T)'s by 5.4% and the ZBL formula's by 9.7%. In its changes between pairs, of a mean 0.61 Å, r²SCAN is off by 21% (the mark was a third), with the right sign in 219 of the 222 over 0.1 Å.", "doubts": ["All the methods lack spin–orbit coupling, which is strong in Pt. In rough tests of six pairs with W, Pt, Pb or Bi (smeared r²SCAN without spin, in the double-zeta basis), it raised the repulsion by 8 to 48% at 2 to 5 eV, and moved it by up to 5% near 35 eV, and by at most 0.6% over 200 eV. So the last few eV are probably too low, and the free atom's spin needn't be the real one's."], "free_atoms_in_r²SCAN": {"Pt": {"spin": 2, "highest_filled_level_eV": -5.54}}, "energies_eV": [{"distance_Å": 0.45, "r²SCAN": 7965.0, "LDA": 7945.5, "PBE0": 7959.6, "ωB97M-V": 7963.8, "Hartree–Fock": 7971.2, "MP2": 7965.5, "CCSD(T)": 7966.7, "ZBL": 9252.5, "Kr–C": 7534.3, "Molière": 9695.3}, {"distance_Å": 0.5, "r²SCAN": 5531.1, "LDA": 5514.9, "PBE0": 5526.3, "ωB97M-V": 5529.4, "Hartree–Fock": 5533.2, "ZBL": 6619.7, "Kr–C": 5299.7, "Molière": 7007.6}, {"distance_Å": 0.6, "r²SCAN": 2843.8, "LDA": 2832.9, "PBE0": 2841.1, "ωB97M-V": 2843.3, "Hartree–Fock": 2844.3, "ZBL": 3572.6, "Kr–C": 2766.6, "Molière": 3776.0}, {"distance_Å": 0.7, "r²SCAN": 1577.5, "LDA": 1569.4, "PBE0": 1575.9, "ωB97M-V": 1577.6, "Hartree–Fock": 1579.3, "ZBL": 2033.4, "Kr–C": 1522.1, "Molière": 2095.4}, {"distance_Å": 0.8, "r²SCAN": 911.3, "LDA": 905.1, "PBE0": 910.4, "ωB97M-V": 911.6, "Hartree–Fock": 913.7, "ZBL": 1204.7, "Kr–C": 868.5, "Molière": 1187.4}, {"distance_Å": 0.9, "r²SCAN": 541.0, "LDA": 536.5, "PBE0": 540.7, "ωB97M-V": 541.4, "Hartree–Fock": 543.3, "ZBL": 737.4, "Kr–C": 508.4, "Molière": 683.6}, {"distance_Å": 1.0, "r²SCAN": 328.3, "LDA": 324.6, "PBE0": 328.2, "ωB97M-V": 328.8, "Hartree–Fock": 330.7, "MP2": 329.4, "CCSD(T)": 329.9, "ZBL": 464.1, "Kr–C": 303.1, "Molière": 398.5}, {"distance_Å": 1.1, "r²SCAN": 202.6, "LDA": 199.3, "PBE0": 202.6, "ωB97M-V": 203.1, "Hartree–Fock": 205.3, "MP2": 203.3, "CCSD(T)": 204.0, "ZBL": 299.4, "Kr–C": 183.3, "Molière": 234.7}, {"distance_Å": 1.2, "r²SCAN": 126.6, "LDA": 123.7, "PBE0": 126.9, "ωB97M-V": 127.3, "Hartree–Fock": 130.0, "MP2": 127.1, "CCSD(T)": 127.9, "ZBL": 197.5, "Kr–C": 112.0, "Molière": 139.3}, {"distance_Å": 1.3, "r²SCAN": 79.65, "LDA": 77.05, "PBE0": 80.25, "ωB97M-V": 80.75, "Hartree–Fock": 83.69, "MP2": 80.02, "CCSD(T)": 81.14, "ZBL": 132.9, "Kr–C": 68.97, "Molière": 83.3}, {"distance_Å": 1.4, "r²SCAN": 48.55, "LDA": 46.21, "PBE0": 49.29, "ωB97M-V": 49.95, "Hartree–Fock": 53.51, "MP2": 48.61, "CCSD(T)": 49.95, "ZBL": 91.05, "Kr–C": 42.78, "Molière": 50.1}, {"distance_Å": 1.5, "r²SCAN": 28.78, "LDA": 26.7, "PBE0": 29.64, "ωB97M-V": 30.32, "Hartree–Fock": 34.18, "MP2": 28.7, "CCSD(T)": 30.06, "ZBL": 63.39, "Kr–C": 26.68, "Molière": 30.29}, {"distance_Å": 1.6, "r²SCAN": 16.14, "LDA": 14.31, "PBE0": 17.1, "ωB97M-V": 17.78, "Hartree–Fock": 21.53, "MP2": 16.27, "CCSD(T)": 17.39, "ZBL": 44.76, "Kr–C": 16.72, "Molière": 18.39}, {"distance_Å": 1.8, "r²SCAN": 2.987, "LDA": 1.533, "PBE0": 3.96, "ωB97M-V": 4.564, "Hartree–Fock": 7.973, "MP2": 2.955, "CCSD(T)": 4.062, "ZBL": 23.12, "Kr–C": 6.642, "Molière": 6.859}, {"distance_Å": 2.0, "r²SCAN": -2.037, "LDA": -3.299, "PBE0": -1.172, "ωB97M-V": -0.664, "Hartree–Fock": 2.51, "MP2": -2.055, "CCSD(T)": -1.249, "ZBL": 12.4, "Kr–C": 2.672, "Molière": 2.59}, {"distance_Å": 2.2, "r²SCAN": -3.54, "LDA": -4.697, "PBE0": -2.751, "ωB97M-V": -2.272, "Hartree–Fock": 0.443, "MP2": -3.523, "CCSD(T)": -2.907, "ZBL": 6.829, "Kr–C": 1.086, "Molière": 0.988}], "closest_approach": {"about": "The turning point of a head-on collision with that energy in the centre-of-mass frame, by interpolating each method's energies.", "values": [{"energy_eV": 1, "distance_Å": {"r²SCAN": 1.857, "LDA": 1.815, "PBE0": 1.888, "ωB97M-V": 1.909, "Hartree–Fock": 2.115, "MP2": 1.856, "CCSD(T)": 1.889, "ZBL": 2.885, "Kr–C": 2.218, "Molière": 2.197}, "formulas'_errors_in_%_of_r²SCAN's_distance": {"ZBL": 55.4, "Kr–C": 19.5, "Molière": 18.3}, "of_the_methods_but_Hartree–Fock": {"spread_in_%_of_r²SCAN's_distance": 5.1, "against_ZBL": "all stop the atoms closer together"}}, {"energy_eV": 3, "distance_Å": {"r²SCAN": 1.8, "LDA": 1.764, "PBE0": 1.826, "ωB97M-V": 1.842, "Hartree–Fock": 1.973, "MP2": 1.799, "CCSD(T)": 1.828, "ZBL": 2.487, "Kr–C": 1.974, "Molière": 1.97}, "formulas'_errors_in_%_of_r²SCAN's_distance": {"ZBL": 38.2, "Kr–C": 9.7, "Molière": 9.4}, "of_the_methods_but_Hartree–Fock": {"spread_in_%_of_r²SCAN's_distance": 4.3, "against_ZBL": "all stop the atoms closer together"}}, {"energy_eV": 10, "distance_Å": {"r²SCAN": 1.671, "LDA": 1.649, "PBE0": 1.685, "ωB97M-V": 1.695, "Hartree–Fock": 1.756, "MP2": 1.672, "CCSD(T)": 1.688, "ZBL": 2.071, "Kr–C": 1.711, "Molière": 1.723}, "formulas'_errors_in_%_of_r²SCAN's_distance": {"ZBL": 23.9, "Kr–C": 2.4, "Molière": 3.1}, "of_the_methods_but_Hartree–Fock": {"spread_in_%_of_r²SCAN's_distance": 2.7, "against_ZBL": "all stop the atoms closer together"}}, {"energy_eV": 30, "distance_Å": {"r²SCAN": 1.492, "LDA": 1.48, "PBE0": 1.498, "ωB97M-V": 1.502, "Hartree–Fock": 1.529, "MP2": 1.492, "CCSD(T)": 1.5, "ZBL": 1.72, "Kr–C": 1.475, "Molière": 1.502}, "formulas'_errors_in_%_of_r²SCAN's_distance": {"ZBL": 15.2, "Kr–C": -1.2, "Molière": 0.6}, "of_the_methods_but_Hartree–Fock": {"spread_in_%_of_r²SCAN's_distance": 1.5, "against_ZBL": "all stop the atoms closer together"}}, {"energy_eV": 100, "distance_Å": {"r²SCAN": 1.251, "LDA": 1.245, "PBE0": 1.252, "ωB97M-V": 1.253, "Hartree–Fock": 1.26, "MP2": 1.252, "CCSD(T)": 1.254, "ZBL": 1.375, "Kr–C": 1.223, "Molière": 1.264}, "formulas'_errors_in_%_of_r²SCAN's_distance": {"ZBL": 9.9, "Kr–C": -2.2, "Molière": 1.0}, "of_the_methods_but_Hartree–Fock": {"spread_in_%_of_r²SCAN's_distance": 0.7, "against_ZBL": "all stop the atoms closer together"}}, {"energy_eV": 300, "distance_Å": {"r²SCAN": 1.018, "LDA": 1.016, "PBE0": 1.018, "ωB97M-V": 1.019, "Hartree–Fock": 1.02, "MP2": 1.02, "CCSD(T)": 1.02, "ZBL": 1.1, "Kr–C": 1.002, "Molière": 1.053}, "formulas'_errors_in_%_of_r²SCAN's_distance": {"ZBL": 8.0, "Kr–C": -1.6, "Molière": 3.4}, "of_the_methods_but_Hartree–Fock": {"spread_in_%_of_r²SCAN's_distance": 0.4, "against_ZBL": "all stop the atoms closer together"}}, {"energy_eV": 1000, "distance_Å": {"r²SCAN": 0.783, "LDA": 0.781, "PBE0": 0.782, "ωB97M-V": 0.783, "Hartree–Fock": 0.783, "ZBL": 0.837, "Kr–C": 0.774, "Molière": 0.831}, "formulas'_errors_in_%_of_r²SCAN's_distance": {"ZBL": 7.0, "Kr–C": -1.1, "Molière": 6.2}, "of_the_methods_but_Hartree–Fock": {"spread_in_%_of_r²SCAN's_distance": 0.2, "against_ZBL": "all stop the atoms closer together"}}, {"energy_eV": 3000, "distance_Å": {"r²SCAN": 0.591, "LDA": 0.591, "PBE0": 0.591, "ωB97M-V": 0.591, "Hartree–Fock": 0.591, "ZBL": 0.63, "Kr–C": 0.587, "Molière": 0.639}, "formulas'_errors_in_%_of_r²SCAN's_distance": {"ZBL": 6.5, "Kr–C": -0.8, "Molière": 8.0}, "of_the_methods_but_Hartree–Fock": {"spread_in_%_of_r²SCAN's_distance": 0.1, "against_ZBL": "all stop the atoms closer together"}}]}, "momentum_transfer_cross_section": {"about": "The classical scattering integral of 1 − cos θ over the impact area, at that energy in the centre-of-mass frame, by our own quadrature. A calculated curve counts only where it's positive, so the pair's attraction is left out. The nuclear stopping is the energy that the moving atom loses to one at rest, integrated over the impact area, and so is that area times half its loss in a head-on collision. It's for the elements' mean masses, and leaves out electronic stopping.", "values": [{"energy_eV": 100, "area_Å²": {"r²SCAN": 5.55, "LDA": 5.49, "PBE0": 5.56, "ωB97M-V": 5.57, "Hartree–Fock": 5.64, "MP2": 5.55, "CCSD(T)": 5.58, "ZBL": 6.77, "Kr–C": 5.24, "Molière": 5.54}, "formulas'_errors_in_%_of_r²SCAN's_area": {"ZBL": 21.9, "Kr–C": -5.5, "Molière": -0.1}, "nuclear_stopping": {"Pt on Pt": {"energy_in_the_laboratory_eV": 200, "eV_Å²": {"r²SCAN": 555.0, "ZBL": 677.0}}}}, {"energy_eV": 300, "area_Å²": {"r²SCAN": 3.77, "LDA": 3.74, "PBE0": 3.76, "ωB97M-V": 3.76, "Hartree–Fock": 3.77, "MP2": 3.77, "CCSD(T)": 3.77, "ZBL": 4.39, "Kr–C": 3.6, "Molière": 3.92}, "formulas'_errors_in_%_of_r²SCAN's_area": {"ZBL": 16.6, "Kr–C": -4.5, "Molière": 4.2}, "nuclear_stopping": {"Pt on Pt": {"energy_in_the_laboratory_eV": 600, "eV_Å²": {"r²SCAN": 1130.0, "ZBL": 1320.0}}}}, {"energy_eV": 1000, "area_Å²": {"r²SCAN": 2.28, "LDA": 2.27, "PBE0": 2.27, "ωB97M-V": 2.28, "Hartree–Fock": 2.27, "ZBL": 2.6, "Kr–C": 2.21, "Molière": 2.51}, "formulas'_errors_in_%_of_r²SCAN's_area": {"ZBL": 14.4, "Kr–C": -2.7, "Molière": 10.4}, "nuclear_stopping": {"Pt on Pt": {"energy_in_the_laboratory_eV": 2000, "eV_Å²": {"r²SCAN": 2280.0, "ZBL": 2600.0}}}}, {"energy_eV": 3000, "area_Å²": {"r²SCAN": 1.34, "LDA": 1.34, "PBE0": 1.34, "ωB97M-V": 1.34, "Hartree–Fock": 1.34, "ZBL": 1.52, "Kr–C": 1.32, "Molière": 1.54}, "formulas'_errors_in_%_of_r²SCAN's_area": {"ZBL": 13.6, "Kr–C": -1.7, "Molière": 15.4}, "nuclear_stopping": {"Pt on Pt": {"energy_in_the_laboratory_eV": 6000, "eV_Å²": {"r²SCAN": 4010.0, "ZBL": 4560.0}}}}]}, "electronic_states": {"about": "In r²SCAN. The screening is the energy as a share of the bare nuclei's repulsion. The spin is the excess of electrons with one spin over those with the other, or 2S. Where S² is well over S(S + 1), the determinant mixes several spin states, and its spin needn't be the true ground state's. Other methods' spins are given where their lowest configuration's differs. A dipole is positive if the second atom's end is. The next configuration's energy is over the lowest's, and is given only where one that was run lies within 1 eV. It has to differ in its numbers of σ, π, δ or φ electrons, or of doubly filled orbitals.", "values": [{"distance_Å": 0.45, "screening": 0.0409, "electrons": "51 σ, 64 π, 32 δ, 9 φ", "spin": 2, "S²": 2.01, "highest_filled_level_eV": -3.76, "starts_tried": 16}, {"distance_Å": 0.5, "screening": 0.0316, "electrons": "52 σ, 64 π, 32 δ, 8 φ", "spin": 0, "S²": 0.0, "highest_filled_level_eV": -4.89, "starts_tried": 9}, {"distance_Å": 0.6, "screening": 0.0195, "electrons": "52 σ, 64 π, 32 δ, 8 φ", "spin": 0, "S²": 0.77, "highest_filled_level_eV": -5.72, "starts_tried": 15}, {"distance_Å": 0.7, "screening": 0.0126, "electrons": "52 σ, 64 π, 32 δ, 8 φ", "spin": 0, "S²": 0.88, "highest_filled_level_eV": -5.86, "next_configuration_eV": 0.49, "starts_tried": 14}, {"distance_Å": 0.8, "screening": 0.00832, "electrons": "53 σ, 63 π, 32 δ, 8 φ", "spin": 2, "S²": 2.01, "highest_filled_level_eV": -5.56, "next_configuration_eV": 0.21, "starts_tried": 16}, {"distance_Å": 0.9, "screening": 0.00556, "electrons": "54 σ, 62 π, 32 δ, 8 φ", "spin": 2, "S²": 2.01, "highest_filled_level_eV": -5.45, "next_configuration_eV": 0.28, "starts_tried": 12}, {"distance_Å": 1.0, "screening": 0.00375, "electrons": "54 σ, 62 π, 32 δ, 8 φ", "spin": 2, "S²": 2.01, "highest_filled_level_eV": -5.58, "next_configuration_eV": 0.82, "starts_tried": 12}, {"distance_Å": 1.1, "screening": 0.00254, "electrons": "54 σ, 62 π, 32 δ, 8 φ", "spin": 2, "S²": 2.01, "highest_filled_level_eV": -5.75, "starts_tried": 15}, {"distance_Å": 1.2, "screening": 0.00173, "electrons": "54 σ, 62 π, 32 δ, 8 φ", "spin": 2, "S²": 2.01, "highest_filled_level_eV": -5.45, "next_configuration_eV": 0.97, "starts_tried": 31}, {"distance_Å": 1.3, "screening": 0.00118, "electrons": "54 σ, 62 π, 32 δ, 8 φ", "spin": 2, "S²": 2.01, "highest_filled_level_eV": -3.89, "spin_in_other_methods": {"Hartree–Fock": 4}, "next_configuration_eV": 0.35, "starts_tried": 40}, {"distance_Å": 1.4, "screening": 0.000776, "electrons": "54 σ, 62 π, 32 δ, 8 φ", "spin": 2, "S²": 2.02, "highest_filled_level_eV": -4.4, "spin_in_other_methods": {"Hartree–Fock": 4}, "next_configuration_eV": 0.95, "starts_tried": 42}, {"distance_Å": 1.5, "screening": 0.000493, "electrons": "54 σ, 62 π, 32 δ, 8 φ", "spin": 2, "S²": 2.05, "highest_filled_level_eV": -4.66, "next_configuration_eV": 0.99, "starts_tried": 41}, {"distance_Å": 1.6, "screening": 0.000295, "electrons": "54 σ, 62 π, 32 δ, 8 φ", "spin": 2, "S²": 2.09, "highest_filled_level_eV": -4.74, "next_configuration_eV": 0.8, "starts_tried": 44}, {"distance_Å": 1.8, "screening": 6.14e-05, "electrons": "54 σ, 62 π, 32 δ, 8 φ", "spin": 2, "S²": 2.12, "highest_filled_level_eV": -4.98, "spin_in_other_methods": {"Hartree–Fock": 4}, "next_configuration_eV": 0.48, "starts_tried": 41}, {"distance_Å": 2.0, "screening": -4.65e-05, "electrons": "54 σ, 62 π, 32 δ, 8 φ", "spin": 2, "S²": 2.05, "highest_filled_level_eV": -5.21, "next_configuration_eV": 0.32, "starts_tried": 40}, {"distance_Å": 2.2, "screening": -8.89e-05, "electrons": "54 σ, 62 π, 32 δ, 8 φ", "spin": 2, "S²": 2.02, "highest_filled_level_eV": -5.44, "next_configuration_eV": 0.23, "starts_tried": 38}]}, "convergence_with_the_basis": [{"distance_Å": 0.6, "r²SCAN_eV": {"double_zeta": 2880.3, "triple_zeta": 2843.8, "quadruple_zeta": 2835.7}, "triple_over_quadruple_in_%": 0.3}, {"distance_Å": 1.0, "r²SCAN_eV": {"double_zeta": 334.6, "triple_zeta": 328.3, "quadruple_zeta": 324.3}, "triple_over_quadruple_in_%": 1.3}, {"distance_Å": 1.5, "r²SCAN_eV": {"double_zeta": 29.87, "triple_zeta": 28.78, "quadruple_zeta": 28.55}, "triple_over_quadruple_in_%": 0.8}, {"distance_Å": 1.8, "r²SCAN_eV": {"double_zeta": 3.261, "triple_zeta": 2.987, "quadruple_zeta": 2.929}, "triple_over_quadruple_in_%": 2.0}], "against_VASP": {"about": "How close VASP's PAW files can come. These are other runs than those above: r²SCAN without spin and with Fermi smearing of 0.3 eV, for the pair and its atoms, so that both codes treat spin and occupations alike. The values are free energies. VASP had its PBE-made files, a cubic box of 11 Å and the stated cutoff. Its error is against PySCF with all electrons, and includes those of its frozen cores, its overlapping spheres, its cutoff and its box, and that of PySCF's basis. The box's reached 3.5% in tests with Cs, at 3 eV. VASP's error is given as a percentage only where the all-electron repulsion is over 3 eV. A null is a run that didn't converge or finish, as VASP's may not where its spheres overlap far.", "values": [{"distance_Å": 1.2, "all_electrons_eV": 127.2, "VASP_eV": {"Pt at 400 eV": 51.07, "Pt_pv at 400 eV": 125.1, "Pt_sv_GW at 900 eV": 149.1}, "error_in_%": {"Pt at 400 eV": -59.8, "Pt_pv at 400 eV": -1.7, "Pt_sv_GW at 900 eV": 17.2}}, {"distance_Å": 1.3, "all_electrons_eV": 79.6, "VASP_eV": {"Pt at 400 eV": 35.43, "Pt_pv at 400 eV": 78.9, "Pt_sv_GW at 900 eV": 91.44}, "error_in_%": {"Pt at 400 eV": -55.5, "Pt_pv at 400 eV": -0.9, "Pt_sv_GW at 900 eV": 14.9}}, {"distance_Å": 1.4, "all_electrons_eV": 48.98, "VASP_eV": {"Pt at 400 eV": 24.81, "Pt_pv at 400 eV": 49.09, "Pt_sv_GW at 900 eV": 54.62}, "error_in_%": {"Pt at 400 eV": -49.3, "Pt_pv at 400 eV": 0.2, "Pt_sv_GW at 900 eV": 11.5}}, {"distance_Å": 1.5, "all_electrons_eV": 29.27, "VASP_eV": {"Pt at 400 eV": 16.93, "Pt_pv at 400 eV": 29.69, "Pt_sv_GW at 900 eV": 31.76}, "error_in_%": {"Pt at 400 eV": -42.1, "Pt_pv at 400 eV": 1.4, "Pt_sv_GW at 900 eV": 8.5}}, {"distance_Å": 1.6, "all_electrons_eV": 16.63, "VASP_eV": {"Pt at 400 eV": 10.76, "Pt_pv at 400 eV": 17.05, "Pt_sv_GW at 900 eV": 17.69}, "error_in_%": {"Pt at 400 eV": -35.3, "Pt_pv at 400 eV": 2.5, "Pt_sv_GW at 900 eV": 6.4}}, {"distance_Å": 1.8, "all_electrons_eV": 3.362, "VASP_eV": {"Pt at 400 eV": 2.286, "Pt_pv at 400 eV": 3.559, "Pt_sv_GW at 900 eV": 3.552}, "error_in_%": {"Pt at 400 eV": -32.0, "Pt_pv at 400 eV": 5.9, "Pt_sv_GW at 900 eV": 5.7}}, {"distance_Å": 2.0, "all_electrons_eV": -1.781, "VASP_eV": {"Pt at 400 eV": -1.891, "Pt_pv at 400 eV": -1.715, "Pt_sv_GW at 900 eV": -1.723}}, {"distance_Å": 2.2, "all_electrons_eV": -3.39, "VASP_eV": {"Pt at 400 eV": -3.347, "Pt_pv at 400 eV": -3.358, "Pt_sv_GW at 900 eV": -3.352}}, {"distance_Å": 2.4, "all_electrons_eV": -3.522, "VASP_eV": {"Pt at 400 eV": -3.474, "Pt_pv at 400 eV": -3.494, "Pt_sv_GW at 900 eV": -3.486}}]}, "run_times": ["a free atom's levels in PySCF, in r²SCAN and then Hartree–Fock, to choose its frozen core (1 atoms): 10 s on 16 vCPUs (AMD EPYC).", "all-electron runs of a free atom in PySCF: a search of its configurations in r²SCAN, and then LDA, PBE0, ωB97M-V, Hartree–Fock, MP2 and CCSD(T) (1 atoms): 421 s on 16 vCPUs (AMD EPYC).", "all-electron runs of the pair at each distance in PySCF: a search of its configurations in r²SCAN, and then LDA, PBE0, ωB97M-V, Hartree–Fock, MP2 and CCSD(T) (2 atoms): 15,593 s on 32 vCPUs (Intel Xeon).", "a search of the pair's configurations, in all-electron Hartree–Fock in PySCF (2 atoms): 8,569 s on 32 vCPUs (AMD EPYC).", "all-electron runs of a free atom in PySCF, from each high-spin filling of its s and d orbitals: r²SCAN, LDA, PBE0, ωB97M-V, Hartree–Fock, MP2 and CCSD(T) (1 atoms): 360 s on 16 vCPUs (AMD EPYC).", "all-electron r²SCAN single points without spin in PySCF, of the pair and its atoms (2 atoms): 552 s on 16 vCPUs (AMD EPYC)."]}